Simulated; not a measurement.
{"formula": "Na2O2·8H2O", "space_group": "C2/c", "property": "refractive index and optical absorption", "method": {"name": "r²SCAN+rVV10 by independent particles, moved to HSE06's gap, without excitons, local fields, phonons or spin–orbit coupling", "program": "dft", "known_error": "In our tests on 54 crystals with direct gaps over 1.2 eV, it missed the refractive index measured below the gap by 3% on average, while Abbe numbers were about a quarter too high, and absorption near the edge was often only half the measured."}, "notes": ["Local fields would lower the index and the absorption most for light polarised perpendicular to its chains.", "The remaining notes are on the crystal's structure and ground state.", "The gap in r²SCAN+rVV10 is typically 20 to 30% too narrow, by our tests."], "values": {"refractive_index_at_long_wavelengths": 1.47, "electronic_permittivity": 2.15, "refractive_index_at_589_nm": 1.48, "refractive_index_at_589_nm_by_polarisation": {"along b": 1.47, "at 47° from a": 1.48, "at 19° from c": 1.48}, "birefringence_at_long_wavelengths": 0.017, "birefringence_at_589_nm": 0.017, "abbe_number": 75, "onset_of_direct_absorption_at_1_per_μm_eV": 5.75, "onset_above_band_gap_eV": 0.14, "onset_of_direct_absorption_at_10_per_μm_eV": 7.94, "direct_absorption_at_589_nm_per_μm": 0, "efficiency_of_an_ideal_solar_cell_0.5_μm_thick_by_direct_absorption_percent": 0.0}, "structure": {"cell": {"a": 14.143, "b": 6.391, "c": 11.007, "beta": 118.23}, "sites": [["Na", "8f", 0.2014, 0.0057, 0.432], ["O", "8f", 0.0192, 0.4772, 0.6983], ["O", "8f", 0.0419, 0.1623, 0.4164], ["O", "8f", 0.1118, 0.1264, 0.7043], ["O", "8f", 0.1449, 0.3035, 0.014], ["O", "8f", 0.2128, 0.3404, 0.3438], ["H", "8f", 0.0215, 0.3075, 0.3753], ["H", "8f", 0.0688, 0.174, 0.5157], ["H", "8f", 0.0542, 0.0202, 0.6655], ["H", "8f", 0.0766, 0.2616, 0.7087], ["H", "8f", 0.081, 0.3689, 0.9347], ["H", "8f", 0.1195, 0.2583, 0.0771], ["H", "8f", 0.1441, 0.4136, 0.2855], ["H", "8f", 0.2375, 0.1307, 0.6923]], "relaxed_in": "r²SCAN+rVV10", "starting_structure": "a measured one from the Crystallography Open Database"}, "ground_state": {"method": "r²SCAN+rVV10", "program": "dft", "energy_above_hull_meV_per_atom": 16, "magnetic_order": "none"}, "notes_on_the_results": {"notes": ["Every transition is moved up by 1.30 eV, which makes the least direct gap 5.63 eV, as in HSE06. That is also its band gap, to within 0.02 eV.", "The transition across r²SCAN+rVV10's least direct gap, at Γ, is forbidden or nearly so: its Kane energy 2|p|²/m is under 0.01 eV. The first transition at that point whose mean Kane energy is 1 eV or more lies 2.83 eV higher.", "Some polarisation reaches 1 per μm at 5.74 eV, and each has done so by 6.89 eV. But they don't all reach it at once until 7.41 eV.", "Up to 13 eV, the mean ε₂, smoothed, has peaks of 0.23 at 6.0 eV and 1.7 at 11.7 eV.", "The onsets share the error of HSE06's gap. In our tests on crystals other than halides to which it gave 4 to 6 eV, HSE06 missed 14 measured band gaps by 0.4 eV on average, nearly always too narrow, and 28 edges of absorption by as much, either way.", "The remaining notes are on the crystal's structure and ground state.", "Its volume ends 7% smaller than in the measured structure from which it began. The calculation leaves out thermal and zero-point expansion."]}, "run_times": {"this_property": ["HSE06 single point with band energies (56 atoms, 12 k-points, bands at 6 k-points): 56 s on 16 vCPUs (AMD EPYC).", "r²SCAN+rVV10 single point with independent-particle optics, 2 runs (56 atoms, 48 k-points): 22 s (1 k-point for the optics, 79 empty bands) and 2.8 min (119 empty bands) on 16 vCPUs (AMD EPYC).", "Together these used 65 vCPU-minutes."]}}